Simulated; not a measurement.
{"formula": "CON6", "space_group": "Pnma", "property": "electric field gradients and quadrupole couplings", "method": {"name": "r²SCAN+rVV10", "program": "dft", "known_error": "In our tests on 74 crystals, 83 quadrupole couplings of various elements lay typically 10% from the measured ones, and within 25% four times in five, though small ones can be far off."}, "notes": ["The gradients are for atoms at rest. Vzz is the tensor's principal value of largest size. A coupling is the size of eQVzz/h, for the isotope's tabulated quadrupole moment Q (Stone, IAEA, INDC(NDS)-0833, 2021). A site's number counts its element's sites in the structure's order.", "The remaining notes are on the crystal's structure and ground state.", "In a crystal of molecules, the gap in r²SCAN+rVV10 was typically 35 to 45% narrower than by G₀W₀ in our tests."], "values": {"sites": {"C": {"Vzz_1e21_V_per_m2": 2.09, "asymmetry": 0.72}, "O": {"Vzz_1e21_V_per_m2": -14.1, "asymmetry": 0.22, "isotope": "17O", "quadrupole_coupling_size_MHz": 8.73, "highest_NQR_line_MHz": 2.59}, "N1": {"Vzz_1e21_V_per_m2": -1.43, "asymmetry": 0.75, "Vzz_axis": "at 36° to its shortest bond (to N)", "isotope": "14N", "quadrupole_coupling_size_MHz": 0.705, "highest_NQR_line_MHz": 0.66}, "N2": {"Vzz_1e21_V_per_m2": -1.44, "asymmetry": 0.71, "Vzz_axis": "at 38° to its shortest bond (to N)", "isotope": "14N", "quadrupole_coupling_size_MHz": 0.71, "highest_NQR_line_MHz": 0.659}, "N3": {"Vzz_1e21_V_per_m2": 4.39, "asymmetry": 0.51, "Vzz_axis": "at 87° to its shortest bond (to N)", "isotope": "14N", "quadrupole_coupling_size_MHz": 2.17, "highest_NQR_line_MHz": 1.9}, "N4": {"Vzz_1e21_V_per_m2": 10.5, "asymmetry": 0.18, "Vzz_axis": "at 16° to its shortest bond (to N)", "isotope": "14N", "quadrupole_coupling_size_MHz": 5.19, "highest_NQR_line_MHz": 4.12}, "N5": {"Vzz_1e21_V_per_m2": 4.38, "asymmetry": 0.46, "Vzz_axis": "at 89° to its shortest bond (to N)", "isotope": "14N", "quadrupole_coupling_size_MHz": 2.16, "highest_NQR_line_MHz": 1.87}, "N6": {"Vzz_1e21_V_per_m2": 10.5, "asymmetry": 0.16, "Vzz_axis": "at 16° to its shortest bond (to N)", "isotope": "14N", "quadrupole_coupling_size_MHz": 5.19, "highest_NQR_line_MHz": 4.09}}}, "structure": {"cell": {"a": 5.364, "b": 5.525, "c": 13.82}, "sites": [["C", "4c", 0.2224, 0.25, 0.0061], ["O", "4c", 0.04, 0.25, 0.0577], ["N", "4c", 0.0136, 0.25, 0.8675], ["N", "4c", 0.0022, 0.25, 0.3752], ["N", "4c", 0.0575, 0.25, 0.2969], ["N", "4c", 0.2243, 0.25, 0.9044], ["N", "4c", 0.3342, 0.25, 0.6742], ["N", "4c", 0.4716, 0.25, 0.0359]], "relaxed_in": "r²SCAN+rVV10", "starting_structure": "a measured one from the Crystallography Open Database"}, "ground_state": {"method": "r²SCAN+rVV10", "program": "dft", "energy_above_hull_meV_per_atom": 607, "magnetic_order": "none"}, "notes_on_the_results": {"notes": ["By Löwdin's projections, N3's p orbital along the axis of Vzz holds 1.00 electrons, and the two across it 1.21 each on average; N4's p orbital along the axis of Vzz holds 0.98 electrons, and the two across it 1.43 each on average; N6's p orbital along the axis of Vzz holds 0.99 electrons, and the two across it 1.43 each on average. These counts move charge from anions to cations, so they compare only between sites with like neighbours, and to about 0.03 electron. In our tests such counts followed large changes of a gradient, but not always those of about 10%.", "The remaining notes are on the crystal's structure and ground state.", "Its volume ends 6% smaller than in the measured structure from which it began. The calculation leaves out thermal and zero-point expansion."]}, "run_times": {"this_property": ["r²SCAN+rVV10 single point with electric field gradients (32 atoms, 100 k-points): 15 s on 16 vCPUs (Intel Xeon).", "r²SCAN+rVV10 single point (32 atoms, 100 k-points): 25 s on 16 vCPUs (Intel Xeon).", "Together these used 11 vCPU-minutes."]}}